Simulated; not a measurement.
{"formula": "TiTa2W2Mo4", "space_group": "C2/m", "property": "Bader charges", "method": {"name": "r²SCAN, with Bader's analysis of the density", "program": "our DFT code", "known_error": "In our tests on over 100 crystals, our DFT code's and VASP's mean charges of an element differed by 0.01 e in the median, and by about 0.3 e at most, in perchlorates, where our DFT code's match a calculation with all the electrons."}, "notes": ["Sites are numbered by element in the order of the structure's list, and are given only where an element's atoms differ by 0.05 e or more.", "A Bader charge is not an oxidation state: in a salt it's usually smaller, and in an alloy it also counts how the atoms share the space.", "Our own script averages the atoms' charges, and gives any maximum of the density on a bond between two like atoms of a non-metal or metalloid to those atoms.", "Electrons between the atoms, as in an electride, count as an atom's unless the density has a maximum there.", "The values leave out spin–orbit coupling."], "structure": {"cell": {"a": 13.579, "b": 3.176, "c": 7.101, "beta": 108.23}, "sites": [["Ti", "2a", 0, 0, 0], ["Ta", "4i", 0.1092, 0, 0.6664], ["W", "4i", 0.3291, 0, 0.9952], ["Mo", "4i", 0.2183, 0, 0.3318], ["Mo", "4i", 0.441, 0, 0.6678]], "relaxed_in": "r²SCAN", "starting_structure": "a calculated one from the Alexandria database"}, "values": {"mean_charges_e": {"Ti": 1.22, "Ta": 0.59, "W": -0.55, "Mo": -0.32}, "charges_of_unlike_sites_e": {"Mo1": -0.14, "Mo2": -0.51}, "mean_basin_volumes_Å3": {"Ti": 10.1, "Ta": 15.3, "W": 18.5, "Mo": 17.0}}, "ground_state": {"method": "r²SCAN", "program": "our DFT code", "energy_above_hull_meV_per_atom": 29, "magnetic_order": "none"}, "run_times": {"this_property": ["Our DFT code, r²SCAN single point with Bader charges (9 atoms, 648 k-points): 20 s on 16 vCPUs (AMD EPYC)."]}}